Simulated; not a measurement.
{"formula": "CuMn5Se8", "space_group": "F-43m", "property": "magnetocrystalline anisotropy and orbital moments", "method": {"name": "r²SCAN with spin–orbit coupling, by second variation with a local stand-in for r²SCAN's exchange–correlation kernel in the spins' response", "program": "dft", "known_error": "We haven't tested its orbital moments against measurements."}, "notes": ["Orbital moments are means over a site's atoms, within atomic spheres, in second variation, and positive where parallel to the atom's spin.", "The finest k-mesh has 125 points, with 166 empty bands and a smearing of 0.1 eV.", "An element's sites are numbered as they come in the structure.", "The remaining notes are on the crystal's structure and ground state.", "Without a U, r²SCAN can turn an insulating sulfide or selenide with moments into a metal, as r²SCAN did GaV₄S₈ in our tests, though most such metals had no gap in HSE06 either.", "r²SCAN can give a metal moments that are too large, or that the real one lacks, and can choose the wrong order.", "r²SCAN's large moments on Mn made several metals' volumes over 5% too large in our tests."], "caution": "The crystal's structure or ground state is in some doubt; see the notes after the results.", "values": {"anisotropy_constant_MJ_per_m3": null, "spin_magnetisation_T": 0.78, "orbital_moments_μB": {"spins along a": {"Cu": 0.009, "Mn1": 0.012, "Mn2": 0.016, "Se1": 0.012, "Se2": 0.011}}}, "structure": {"cell": {"a": 10.621}, "sites": [["Cu", "4a", 0, 0, 0], ["Mn", "4c", 0.25, 0.25, 0.25], ["Mn", "16e", 0.628, 0.628, 0.628], ["Se", "16e", 0.3843, 0.3843, 0.3843], ["Se", "16e", 0.8691, 0.8691, 0.8691]], "relaxed_in": "r²SCAN", "starting_structure": "a calculated one from the Alexandria database"}, "ground_state": {"method": "r²SCAN", "program": "dft", "energy_above_hull_meV_per_atom": 17, "magnetic_order": "ferromagnetic"}, "notes_on_the_results": {"notes": ["Spin–orbit coupling is added to the collinear state by second variation. In r²SCAN the spin moments within atomic spheres are Cu −0.16, Mn1 4.14, Mn2 3.92, Se1 −0.09, Se2 −0.12 μB.", "The crystal and its order are cubic, so to second order in the coupling no direction is favoured. The fourth-order constant that is left isn't calculated. In a metal it is usually some hundredths of a MJ/m³, but can be much more where an atom has a large orbital moment.", "The remaining notes are on the crystal's structure and ground state.", "The Mn ions lie on a symmetry axis and, by a rough count from the net moment, may have their d level partly filled, and no run started from a Jahn–Teller distortion that alternates from ion to ion. So r²SCAN could have missed a gap that needs such a distortion, or an order of the orbitals or charges."]}, "run_times": {"this_property": ["r²SCAN single point with force-theorem magnetic anisotropy (14 atoms, 5×5×5 k-mesh, spin-polarised): 2.3 min on 4 vCPUs (AMD EPYC)."]}}